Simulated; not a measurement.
{"series": "Ions by the loss of O from MOBr3, in the gas", "what_changes": "the central atom, M", "about": "These values are gathered from the members' own records, and the series may have further members that aren't given here. A pair of members is compared in the methods that have both. The methods disagree on it if two put it in opposite orders, each by more than any stated margin, and it's otherwise too close to tell if one is within that margin. Signs are counted likewise. A percentage is null where the mean size is within the margin. Agreement between methods doesn't show that they're right.", "quantities": [{"quantity": "the threshold at 0 K of dissociative attachment, with the electron on what is lost, in eV", "methods_and_checks": ["A threshold is the least energy that an electron has to bring for the parts at rest, with no barrier or resonance calculated, and a negative one means that the step gives out energy. Single points in PySCF, in a triple-zeta basis with diffuse functions (quadruple zeta for CCSD(T)), on ωB97X-D3(BJ) structures, with a shared spin–orbit shift and, unless the value is vertical, zero-point energy. A member may never have been made. Each ion has the lowest form that any start reached. Other isomers weren't searched for, and may lie lower. Thresholds of attachment aren't checked against measurements."], "members": [{"member": "e⁻ + VOBr3 → VBr3 + O⁻", "note": "ωB97M-V is 1.09 eV from CCSD(T) for this value, so the main value is unsure. CCSD(T) is unsure, since its triples move it by 1.55 eV for this value. Its own record has more doubts.", "ωB97M-V": 3.62, "PBE0-D3(BJ)": 3.89, "r²SCAN-D4": 4.67, "CCSD(T)": 4.71}, {"member": "e⁻ + NbOBr3 → NbBr3 + O⁻", "note": "ωB97M-V is 0.45 eV from CCSD(T) for this value, so the main value is unsure.", "ωB97M-V": 5.8, "PBE0-D3(BJ)": 5.9, "r²SCAN-D4": 6.16, "B2GP-PLYP-D3(BJ)": 6.41, "CCSD(T)": 6.25}, {"member": "e⁻ + CrOBr3 → CrBr3 + O⁻", "note": "ωB97M-V is 1.00 eV from CCSD(T) for this value, so the main value is unsure. CCSD(T) is unsure, since its triples move it by 1.52 eV for this value. Its own record has more doubts.", "ωB97M-V": 2.14, "PBE0-D3(BJ)": 2.37, "r²SCAN-D4": 3.25, "B2GP-PLYP-D3(BJ)": 2.68, "CCSD(T)": 3.14}, {"member": "e⁻ + MoOBr3 → MoBr3 + O⁻", "note": "ωB97M-V is 0.44 eV from CCSD(T) for this value, so the main value is unsure. CCSD(T) is unsure, since its triples move it by 0.67 eV for this value.", "ωB97M-V": 4.38, "PBE0-D3(BJ)": 4.51, "r²SCAN-D4": 4.85, "B2GP-PLYP-D3(BJ)": 5.06, "CCSD(T)": 4.82}, {"member": "e⁻ + WOBr3 → WBr3 + O⁻", "ωB97M-V": 5.43, "PBE0-D3(BJ)": 5.52, "r²SCAN-D4": 5.8, "B2GP-PLYP-D3(BJ)": 5.98, "CCSD(T)": 5.71}, {"member": "e⁻ + RuOBr3 → RuBr3 + O⁻", "note": "ωB97M-V is 0.44 eV from CCSD(T) for this value, so the main value is unsure. CCSD(T) is unsure, since its triples move it by 0.74 eV for this value.", "ωB97M-V": 2.51, "PBE0-D3(BJ)": 2.72, "r²SCAN-D4": 3.09, "B2GP-PLYP-D3(BJ)": 3.37, "CCSD(T)": 2.96}, {"member": "e⁻ + IrOBr3 → IrBr3 + O⁻", "note": "ωB97M-V is 0.39 eV from CCSD(T) for this value, so the main value is unsure.", "ωB97M-V": 2.33, "PBE0-D3(BJ)": 2.54, "r²SCAN-D4": 2.83, "B2GP-PLYP-D3(BJ)": 3.06, "CCSD(T)": 2.72}, {"member": "e⁻ + POBr3 → PBr3 + O⁻", "ωB97M-V": 3.57, "PBE0-D3(BJ)": 3.63, "r²SCAN-D4": 3.7, "B2GP-PLYP-D3(BJ)": 3.68, "CCSD(T)": 3.69}, {"member": "e⁻ + AsOBr3 → AsBr3 + O⁻", "ωB97M-V": 1.44, "PBE0-D3(BJ)": 1.55, "r²SCAN-D4": 1.64, "B2GP-PLYP-D3(BJ)": 1.65, "CCSD(T)": 1.76}, {"member": "e⁻ + SbOBr3 → SbBr3 + O⁻", "ωB97M-V": 0.8, "PBE0-D3(BJ)": 0.89, "r²SCAN-D4": 1.0, "B2GP-PLYP-D3(BJ)": 1.01, "CCSD(T)": 1.14}]}, {"quantity": "the threshold at 0 K of dissociative ionisation, in eV", "methods_and_checks": ["A threshold is the least energy that an electron has to bring for the parts at rest, with no barrier or resonance calculated, and a negative one means that the step gives out energy. Single points in PySCF, in a triple-zeta basis with diffuse functions (quadruple zeta for CCSD(T)), on ωB97X-D3(BJ) structures, with a shared spin–orbit shift and, unless the value is vertical, zero-point energy. A member may never have been made. Each ion has the lowest form that any start reached. Other isomers weren't searched for, and may lie lower. The check that follows covers only the members that are marked as within it. On 16 measured thresholds of dissociative ionisation (of halomethanes, three hydrides and three carbonyls), ωB97M-V is off by a mean of 0.25 eV (2.1%), which passes the limit of 3% that was set beforehand, as do its trends."], "members": [{"member": "e⁻ + VOBr3 → VBr3⁺ + O + 2 e⁻", "note": "ωB97M-V is 0.46 eV from CCSD(T) for this value, so the main value is unsure. CCSD(T) is unsure, since its triples move it by 0.81 eV for this value.", "ωB97M-V": 14.29, "PBE0-D3(BJ)": 14.19, "r²SCAN-D4": 14.67, "B2GP-PLYP-D3(BJ)": 15.07, "CCSD(T)": 14.75}, {"member": "e⁻ + NbOBr3 → NbBr3⁺ + O + 2 e⁻", "ωB97M-V": 15.18, "PBE0-D3(BJ)": 15.02, "r²SCAN-D4": 15.26, "B2GP-PLYP-D3(BJ)": 15.37, "CCSD(T)": 15.36}, {"member": "e⁻ + CrOBr3 → CrBr3⁺ + O + 2 e⁻", "note": "The methods disagree on the spin of CrBr3⁺: the singlet is lower in B2GP-PLYP-D3(BJ), by up to 0.56 eV. The relaxed CrBr3⁺ is taken as the triplet in every method. ωB97M-V is 0.51 eV from CCSD(T) for this value, so the main value is unsure. Its own record has more doubts.", "ωB97M-V": 13.63, "PBE0-D3(BJ)": 13.47, "r²SCAN-D4": 14.02, "B2GP-PLYP-D3(BJ)": 14.14, "CCSD(T)": 14.14}, {"member": "e⁻ + MoOBr3 → MoBr3⁺ + O + 2 e⁻", "ωB97M-V": 14.69, "PBE0-D3(BJ)": 14.52, "r²SCAN-D4": 14.78, "B2GP-PLYP-D3(BJ)": 14.89, "CCSD(T)": 14.85}, {"member": "e⁻ + WOBr3 → WBr3⁺ + O + 2 e⁻", "note": "The singlet of WBr3⁺ lies too close to its triplet to be sure of its spin.", "ωB97M-V": 14.99, "PBE0-D3(BJ)": 14.84, "r²SCAN-D4": 15.08, "B2GP-PLYP-D3(BJ)": 15.17, "CCSD(T)": 15.08}, {"member": "e⁻ + RuOBr3 → RuBr3⁺ + O + 2 e⁻", "note": "The methods disagree on the spin of RuBr3⁺: the quintet is lower in PBE0-D3(BJ), by up to 0.02 eV. The relaxed RuBr3⁺ is taken as the triplet in every method.", "ωB97M-V": 13.28, "PBE0-D3(BJ)": 13.15, "r²SCAN-D4": 13.44, "B2GP-PLYP-D3(BJ)": 13.58, "CCSD(T)": 13.45}, {"member": "e⁻ + IrOBr3 → IrBr3⁺ + O + 2 e⁻", "note": "The methods disagree on the spin of IrBr3⁺: the doublet is lower in B2GP-PLYP-D3(BJ), by up to 0.03 eV. The relaxed IrBr3⁺ is taken as the quartet in every method.", "ωB97M-V": 13.08, "PBE0-D3(BJ)": 12.91, "r²SCAN-D4": 13.12, "B2GP-PLYP-D3(BJ)": 13.34, "CCSD(T)": 13.25}, {"member": "e⁻ + POBr3 → PBr3⁺ + O + 2 e⁻", "ωB97M-V": 14.4, "PBE0-D3(BJ)": 14.18, "r²SCAN-D4": 14.3, "B2GP-PLYP-D3(BJ)": 14.31, "CCSD(T)": 14.45}, {"member": "e⁻ + AsOBr3 → AsBr3⁺ + O + 2 e⁻", "ωB97M-V": 12.67, "PBE0-D3(BJ)": 12.55, "r²SCAN-D4": 12.71, "B2GP-PLYP-D3(BJ)": 12.73, "CCSD(T)": 12.91}, {"member": "e⁻ + SbOBr3 → SbBr3⁺ + O + 2 e⁻", "ωB97M-V": 11.99, "PBE0-D3(BJ)": 11.85, "r²SCAN-D4": 12.04, "B2GP-PLYP-D3(BJ)": 12.05, "CCSD(T)": 12.23}], "agreement": {"margin": 0.05, "all methods": {"on_each_member's_sign": {"agree": 10, "disagree": 0}, "on_each_pair's_order": {"agree": 43, "disagree": 2}}, "PBE0-D3(BJ) against ωB97M-V": {"on_each_member's_sign": {"agree": 10, "disagree": 0}, "on_each_pair's_order": {"agree": 44, "disagree": 0, "too_close_to_tell": 1}, "mean_difference": -0.152, "mean_absolute_difference_as_percent_of_the_mean_size": 1.1, "mean_absolute_difference_in_changes_between_members_as_percent_of_their_mean_size": 3.0}, "r²SCAN-D4 against ωB97M-V": {"on_each_member's_sign": {"agree": 10, "disagree": 0}, "on_each_pair's_order": {"agree": 44, "disagree": 1}, "mean_difference": 0.122, "mean_absolute_difference_as_percent_of_the_mean_size": 1.0, "mean_absolute_difference_in_changes_between_members_as_percent_of_their_mean_size": 13.2}, "B2GP-PLYP-D3(BJ) against ωB97M-V": {"on_each_member's_sign": {"agree": 10, "disagree": 0}, "on_each_pair's_order": {"agree": 43, "disagree": 2}, "mean_difference": 0.245, "mean_absolute_difference_as_percent_of_the_mean_size": 1.9, "mean_absolute_difference_in_changes_between_members_as_percent_of_their_mean_size": 21.8}, "CCSD(T) against ωB97M-V": {"on_each_member's_sign": {"agree": 10, "disagree": 0}, "on_each_pair's_order": {"agree": 44, "disagree": 1}, "mean_difference": 0.227, "mean_absolute_difference_as_percent_of_the_mean_size": 1.6, "mean_absolute_difference_in_changes_between_members_as_percent_of_their_mean_size": 12.9}}}, {"quantity": "the threshold at 0 K of dissociative attachment, with the electron on what remains, in eV", "methods_and_checks": ["A threshold is the least energy that an electron has to bring for the parts at rest, with no barrier or resonance calculated, and a negative one means that the step gives out energy. Single points in PySCF, in a triple-zeta basis with diffuse functions (quadruple zeta for CCSD(T)), on ωB97X-D3(BJ) structures, with a shared spin–orbit shift and, unless the value is vertical, zero-point energy. A member may never have been made. Each ion has the lowest form that any start reached. Other isomers weren't searched for, and may lie lower. Thresholds of attachment aren't checked against measurements."], "members": [{"member": "e⁻ + VOBr3 → VBr3⁻ + O", "note": "ωB97M-V is 1.27 eV from CCSD(T) for this value, so the main value is unsure. CCSD(T) is unsure, since its triples move it by 2.21 eV for this value.", "ωB97M-V": 1.75, "PBE0-D3(BJ)": 2.16, "r²SCAN-D4": 3.32, "B2GP-PLYP-D3(BJ)": 3.62, "CCSD(T)": 3.03}, {"member": "e⁻ + NbOBr3 → NbBr3⁻ + O", "note": "ωB97M-V is 0.45 eV from CCSD(T) for this value, so the main value is unsure. CCSD(T) is unsure, since its triples move it by 0.90 eV for this value.", "ωB97M-V": 4.88, "PBE0-D3(BJ)": 4.98, "r²SCAN-D4": 5.46, "B2GP-PLYP-D3(BJ)": 5.58, "CCSD(T)": 5.33}, {"member": "e⁻ + CrOBr3 → CrBr3⁻ + O", "note": "ωB97M-V is 1.10 eV from CCSD(T) for this value, so the main value is unsure. CCSD(T) is unsure, since its triples move it by 2.24 eV for this value. Its own record has more doubts.", "ωB97M-V": -0.44, "PBE0-D3(BJ)": -0.04, "r²SCAN-D4": 1.31, "B2GP-PLYP-D3(BJ)": 0.24, "CCSD(T)": 0.66}, {"member": "e⁻ + MoOBr3 → MoBr3⁻ + O", "note": "ωB97M-V is 0.42 eV from CCSD(T) for this value, so the main value is unsure. CCSD(T) is unsure, since its triples move it by 1.09 eV for this value.", "ωB97M-V": 3.06, "PBE0-D3(BJ)": 3.24, "r²SCAN-D4": 3.81, "B2GP-PLYP-D3(BJ)": 3.85, "CCSD(T)": 3.47}, {"member": "e⁻ + WOBr3 → WBr3⁻ + O", "note": "CCSD(T) is unsure, since its triples move it by 0.82 eV for this value.", "ωB97M-V": 4.78, "PBE0-D3(BJ)": 4.86, "r²SCAN-D4": 5.33, "B2GP-PLYP-D3(BJ)": 5.41, "CCSD(T)": 5.0}, {"member": "e⁻ + RuOBr3 → RuBr3⁻ + O", "note": "ωB97M-V is 0.46 eV from CCSD(T) for this value, so the main value is unsure. CCSD(T) is unsure, since its triples move it by 1.28 eV for this value.", "ωB97M-V": 0.03, "PBE0-D3(BJ)": 0.43, "r²SCAN-D4": 1.14, "B2GP-PLYP-D3(BJ)": 1.09, "CCSD(T)": 0.49}, {"member": "e⁻ + IrOBr3 → IrBr3⁻ + O", "note": "ωB97M-V is 0.44 eV from CCSD(T) for this value, so the main value is unsure. CCSD(T) is unsure, since its triples move it by 0.89 eV for this value. Its own record has more doubts.", "ωB97M-V": 0.24, "PBE0-D3(BJ)": 0.65, "r²SCAN-D4": 1.24, "B2GP-PLYP-D3(BJ)": 1.13, "CCSD(T)": 0.67}, {"member": "e⁻ + POBr3 → PBr3⁻ + O", "ωB97M-V": 3.42, "PBE0-D3(BJ)": 3.25, "r²SCAN-D4": 3.34, "B2GP-PLYP-D3(BJ)": 3.37, "CCSD(T)": 3.41}, {"member": "e⁻ + AsOBr3 → AsBr3⁻ + O", "ωB97M-V": 0.9, "PBE0-D3(BJ)": 0.88, "r²SCAN-D4": 1.02, "B2GP-PLYP-D3(BJ)": 1.03, "CCSD(T)": 1.16}, {"member": "e⁻ + SbOBr3 → SbBr3⁻ + O", "ωB97M-V": 0.23, "PBE0-D3(BJ)": 0.21, "r²SCAN-D4": 0.4, "B2GP-PLYP-D3(BJ)": 0.38, "CCSD(T)": 0.54}], "agreement": {"margin": 0.05, "all methods": {"on_each_member's_sign": {"agree": 8, "disagree": 1, "too_close_to_tell": 1}, "on_each_pair's_order": {"agree": 34, "disagree": 9, "too_close_to_tell": 2}}, "PBE0-D3(BJ) against ωB97M-V": {"on_each_member's_sign": {"agree": 8, "disagree": 0, "too_close_to_tell": 2}, "on_each_pair's_order": {"agree": 42, "disagree": 1, "too_close_to_tell": 2}, "mean_difference": 0.177, "mean_absolute_difference_as_percent_of_the_mean_size": 11.1, "mean_absolute_difference_in_changes_between_members_as_percent_of_their_mean_size": 10.7}, "r²SCAN-D4 against ωB97M-V": {"on_each_member's_sign": {"agree": 8, "disagree": 1, "too_close_to_tell": 1}, "on_each_pair's_order": {"agree": 35, "disagree": 8, "too_close_to_tell": 2}, "mean_difference": 0.752, "mean_absolute_difference_as_percent_of_the_mean_size": 38.9, "mean_absolute_difference_in_changes_between_members_as_percent_of_their_mean_size": 30.9}, "B2GP-PLYP-D3(BJ) against ωB97M-V": {"on_each_member's_sign": {"agree": 8, "disagree": 1, "too_close_to_tell": 1}, "on_each_pair's_order": {"agree": 38, "disagree": 5, "too_close_to_tell": 2}, "mean_difference": 0.685, "mean_absolute_difference_as_percent_of_the_mean_size": 35.2, "mean_absolute_difference_in_changes_between_members_as_percent_of_their_mean_size": 26.3}, "CCSD(T) against ωB97M-V": {"on_each_member's_sign": {"agree": 8, "disagree": 1, "too_close_to_tell": 1}, "on_each_pair's_order": {"agree": 39, "disagree": 3, "too_close_to_tell": 3}, "mean_difference": 0.491, "mean_absolute_difference_as_percent_of_the_mean_size": 25.0, "mean_absolute_difference_in_changes_between_members_as_percent_of_their_mean_size": 18.1}}}]}